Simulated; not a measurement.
{"formula": "TlGeBr2Cl", "space_group": "Cm", "property": "electric field gradients and quadrupole couplings", "method": {"name": "r²SCAN+rVV10", "program": "dft", "known_error": "In our tests on 74 crystals, 83 quadrupole couplings of various elements lay typically 10% from the measured ones, and within 25% four times in five, though small ones can be far off."}, "notes": ["The gradients are for atoms at rest. Vzz is the tensor's principal value of largest size. A coupling is the size of eQVzz/h, for the isotope's tabulated quadrupole moment Q (Stone, IAEA, INDC(NDS)-0833, 2021).", "Spin–orbit coupling is left out, which can move the gradients at and beside Tl. In our tests it moved some heavy elements' by next to nothing, and Bi's in Bi₂Se₃ by over half.", "We haven't compared a gradient at Tl with measurement, so the known error doesn't cover it.", "The remaining notes are on the crystal's structure and ground state.", "Without spin–orbit coupling, the gap in r²SCAN+rVV10 of a halide of Tl or Pb is typically about 10% too narrow."], "caution": "The crystal's structure or ground state is in some doubt; see the notes after the results.", "structure": {"cell": {"a": 8.033, "b": 7.645, "c": 5.286, "beta": 95.76}, "sites": [["Tl", "2a", 0, 0, 0], ["Ge", "2a", 0.4409, 0, 0.5374], ["Br", "4b", 0.1598, 0.253, 0.571], ["Cl", "2a", 0.4026, 0, 0.0921]], "relaxed_in": "r²SCAN+rVV10", "starting_structure": "a calculated one, made by putting other elements into a structure from the Materials Project or the Crystallography Open Database and relaxing it with the learned potential PET-OMat"}, "values": {"sites": {"Tl": {"Vzz_1e21_V_per_m2": -4.31, "asymmetry": 0.33}, "Ge": {"Vzz_1e21_V_per_m2": -3.87, "asymmetry": 0.15, "isotope": "73Ge", "quadrupole_coupling_size_MHz": 18.3, "highest_NQR_line_MHz": 3.05}, "Br": {"Vzz_1e21_V_per_m2": 25.0, "asymmetry": 0.11, "isotope": "79Br", "quadrupole_coupling_size_MHz": 187, "highest_NQR_line_MHz": 93.6}, "Cl": {"Vzz_1e21_V_per_m2": 12.7, "asymmetry": 0.19, "Vzz_axis": "towards a neighbouring Ge", "isotope": "35Cl", "quadrupole_coupling_size_MHz": 25.1, "highest_NQR_line_MHz": 12.6}}}, "ground_state": {"method": "r²SCAN+rVV10", "program": "dft", "energy_above_hull_meV_per_atom": 46, "magnetic_order": "none"}, "notes_on_the_results": {"notes": ["By Löwdin's projections, Cl's p orbital along the axis of Vzz holds 1.61 electrons, and the two across it 1.89 each on average. These counts move charge from anions to cations, so they compare only between sites with like neighbours, and to about 0.03 electron. In our tests such counts followed large changes of a gradient, but not always those of about 10%.", "The remaining notes are on the crystal's structure and ground state.", "The crystal's relaxation moved far from the starting structure."]}, "run_times": {"this_property": ["r²SCAN+rVV10 single point with electric field gradients (5 atoms, 250 k-points): 17 s on 4 vCPUs (Intel Xeon).", "r²SCAN+rVV10 single point (5 atoms, 250 k-points): 22 s on 4 vCPUs (Intel Xeon).", "Together these used 2.6 vCPU-minutes."]}}